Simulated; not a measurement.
{"formula": "LaRh2PdGa4", "space_group": "R-3m", "property": "optical response and colour of a metal", "method": {"name": "r²SCAN", "program": "dft", "known_error": "In our tests on 21 metals, its reflectance near 633 nm missed the measured one by 4 percentage points in the median, but by 19 to 28 in copper, TiN and AuAl₂, and in an earlier test by 38 in VN."}, "notes": ["The spectrum is that of independent particles, without local fields or spin–orbit coupling. The free electrons' damping isn't calculated, but taken as 0.1 eV. The transitions between bands are smeared by 0.1 eV, and their lifetimes, which would smooth peaks and dips, are left out.", "A reflectance is a flat surface's at normal incidence, and the colour is that of its mirror reflection in daylight. They and ε are means over polarisations. The film is free-standing and has that mean ε, and the sunlight is AM1.5G. The sphere is far smaller than the wavelength, and a value for a range is a mean over photon energy.", "r²SCAN misplaces the f levels of La, so the transitions from or to them are unreliable.", "The lowest plasmon is taken as the first energy at which ε₁ rises through zero with an ε₂ under 2, or under 5 if that zero is sharp. The strongest peak of energy loss can lie far higher. Over 8 eV ε₁ often grazes zero, so the plasmon can be many eV wide, and another zero could have counted. Its energy hasn't been tested against measurement."], "values": {"unscreened_plasma_energy_of_free_electrons_eV": 4.58, "least_unscreened_plasma_energy_over_polarisations_eV": 2.75, "polarisation_of_plasmon_and_onset": "across c", "lowest_plasmon_eV": 13.88, "interband_onset_eV": null, "reflectance_percent": {"450 nm": 47, "550 nm": 49, "633 nm": 53, "650 nm": 52}, "permittivity_at_633_nm": {"ε1": -2.7, "ε2": 15}, "interband_ε2": {"0.5 eV": 34, "0.75 eV": 39, "1 eV": 50, "1.25 eV": 28, "1.5 eV": 16, "2 eV": 14, "3 eV": 9.8, "5 eV": 6.9}, "plasmonic_quality_−ε1/ε2_at_633_nm": 0.18, "colour_CIELAB": {"L*": 76, "a*": 2, "b*": 3, "C*": 4}, "sunlight_absorbed_by_an_opaque_piece_percent": 41, "daylight_through_a_10_nm_film_percent": 33, "width_of_hyperbolic_range_eV": 0.0, "absorption_of_a_small_sphere_in_water_um2_per_um3": {"400 to 700 nm": 20, "700 to 1350 nm": 6.0}, "mean_interband_ε2_from_800_to_2500_nm": 34}, "structure": {"cell": {"a": 4.248, "c": 27.008}, "sites": [["La", "3a", 0, 0, 0], ["Rh", "6c", 0, 0, 0.2276], ["Pd", "3b", 0, 0, 0.5], ["Ga", "6c", 0, 0, 0.1298], ["Ga", "6c", 0, 0, 0.4042]], "relaxed_in": "r²SCAN", "starting_structure": "a calculated one from the Alexandria database"}, "ground_state": {"method": "r²SCAN", "program": "dft", "energy_above_hull_meV_per_atom": 80, "magnetic_order": "none"}, "notes_on_the_results": {"notes": ["The free electrons' plasma energy is 4.58 eV (5.3 across c and 2.8 along c). The plasmon is given for light polarised across c, where the crystal conducts best. That polarisation's ε₁ first rises through zero at 3.95 eV, but with an ε₂ of 7.2 that is too damped to count as a plasmon. The lowest zero that is sharp, or has little loss, is the plasmon at 13.88 eV.", "Up to 8 eV, the mean ε₂ of the transitions between bands has a local peak of 52 at 1.0 eV. For light polarised across c, the ε₂ of the transitions between bands is already over 1 at 0.3 eV, the lowest energy that is looked at, so no onset is given. A clear window, in which it stays under 1 just above the plasmon, is looked for only where the plasmon lies under 5 eV.", "At 633 nm, by axis, ε is −4.1 + 16i across c and 0.20 + 14i along c. Depending on the polarisation, it reflects 56% across c and 48% along c, a contrast of 8 points.", "The absorption of a small sphere of it in water has no strong, clear peak between 0.5 and 5 eV, but rises to 53 μm² per μm³ by 5 eV. The sphere's plasmon needs ε₁ near −3.5 and a small ε₂.", "From 2.03 eV to 3.94 eV, ε₁ is negative for one polarisation and positive for another, and that is the widest of several such stretches. But to count as hyperbolic it has to be larger in size than ε₂ in both, and no such range is 0.05 eV wide. Within that stretch it comes nearest at 3.33 eV, where ε is −2.0 + 8.8i across c and 2.0 + 8.5i along c."]}, "run_times": {"this_property": ["r²SCAN single point with independent-particle optics (8 atoms, 400 k-points, 128 bands, k·p interpolation between the k-points): 2.4 min on 4 vCPUs (Intel Xeon)."]}}